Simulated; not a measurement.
{"material": "amorphous Zr₅₈Ta₃₆Ti₆ oxide", "family": "amorphous high-κ oxides", "design": {"base": "Zr", "second": "Ta", "second_percent": 36, "third": "Ti", "third_percent": 6, "fourth": null, "fourth_percent": 0, "nitrogen": 0}, "nominal_atomic_percent": {"O": 68.55, "Ta": 11.32, "Ti": 1.89, "Zr": 18.24}, "method": "One cell of this glass, which learned potentials quenched from the melt and DFT then relaxed. One cell's values scatter about the glass's. Springs kept the hot anions from pairing. So fast a quench leaves more disorder than a real glass has, and the composition may really crystallise or unmix. VASP then calculated the cells in r²SCAN+rVV10 at one k-point, without spin. A learned potential proposes how the ions follow a strain or a field, and directions in which it slides are pinned. That can leave one cell's modulus a fifth too high. The moduli are Voigt's averages, an upper bound. Neighbours are counted within 1.32 times the cation's usual distance to its three nearest anions, and their means are over the cations. The mean bond length averages each kind of bond's median. The formation energy is from the elements' crystals and molecules, with no correction. The electrons' responses are plain r²SCAN's. The spectrum is of independent electrons on a finer mesh, with the empty bands raised by HSE06's shift. Tauc's line is fitted where α is 30,000 to 200,000 per cm, and no gap is given where it ends well below the cells' lowest transitions. The index is at 633 nm, from ε∞ in a finite field, with that spectrum's dispersion.", "check_against_measurements": {"summary": "Against measurements on dense films and bulk glasses of oxides and oxynitrides, this method's mean error, and its root-mean-square error in a change, were: density 1% low and 5% (45 cases); Young's modulus 18% low and 21% (29 cases); index 1% high and 3% (34 cases); dielectric constant κ 3% low and 37% (76 cases); Tauc gap 13% low and 23% (31 cases, and 1 with no value). Over amorphous materials of all sorts, they were 1% high and 2% for 50 bond lengths, and 1% high and 13% for 53 coordination numbers. No formation energy or thermal conductivity was compared.", "properties": {"density": {"bar": "met", "least_change_taken_as_resolved": "12%"}, "Young's modulus": {"bar": "missed, with an error in a change of 21% (23% among films), against a bar of 11% and 64% for predicting no change", "least_change_taken_as_resolved": "26%"}, "refractive index": {"bar": "missed, with an error in a change of 4.1% among films, against a bar of 3.5% and 19% for predicting no change", "least_change_taken_as_resolved": "7%"}, "dielectric constant κ": {"bar": "missed, with an error in a change of 37% (45% among films), against a bar of 15% and 90% for predicting no change", "least_change_taken_as_resolved": "57%"}, "Tauc gap": {"bar": "missed, with an error in a change of 23%, against a bar of 9% and 39% for predicting no change", "least_change_taken_as_resolved": "26%"}, "mean bond length": {"bar": "missed, with an error in a change of 2.7% among films, against a bar of 2% and 22% for predicting no change", "least_change_taken_as_resolved": "4%"}, "mean coordination number": {"bar": "missed, with an error in a change of 13% (15% among films), against a bar of 10% and 69% for predicting no change", "least_change_taken_as_resolved": "17%"}}}, "known_limit": "In the comparison with measurements, five of nine films with much La or Zr had a calculated κ of 1.6 to 1.8 times the measured one, though two of LaLuO₃ had a third too little. So a rise in κ that comes from adding either may not be real.", "atoms_in_the_cell": {"O": 70, "Ta": 12, "Ti": 2, "Zr": 18}, "density_g_per_cm3": 6.283, "youngs_modulus_gpa": 102.708, "mean_coordination": 6.094, "mean_bond_length_angstrom": 2.059, "formation_energy_ev_per_atom": -3.381, "static_dielectric_constant": 19.055, "refractive_index": 2.147, "tauc_gap_ev": 4.895, "bulk_modulus_gpa": 94.709, "shear_modulus_gpa": 38.926, "electronic_dielectric_constant": 4.441, "hse06_gap_between_levels_at_gamma_ev": 4.836, "failures": [], "structure_from_the_learned_potential": {"cubic_cell_side_angstrom": 11.0, "positions_angstrom": {"O": [[2.427, 8.253, 2.2], [6.094, 6.855, 3.733], [6.467, 1.606, 4.456], [3.158, 1.779, 7.93], [1.838, 10.376, 4.117], [4.486, 10.56, 0.716], [0.018, 7.196, 1.336], [3.049, 8.491, 10.236], [0.404, 4.733, 2.295], [9.996, 2.107, 8.123], [7.615, 4.761, 6.141], [8.075, 6.52, 2.276], [6.106, 4.745, 0.157], [2.018, 10.648, 0.364], [5.18, 7.374, 9.399], [3.918, 4.895, 2.469], [2.689, 2.613, 0.409], [8.079, 2.872, 9.528], [5.4, 2.445, 1.442], [10.799, 2.599, 0.528], [6.772, 9.705, 4.531], [1.072, 8.41, 5.588], [5.316, 1.797, 9.953], [1.323, 1.001, 2.347], [8.549, 8.922, 2.264], [5.399, 2.691, 7.31], [2.976, 5.756, 0.411], [9.863, 4.553, 9.06], [1.029, 5.817, 6.305], [3.287, 5.938, 7.447], [10.205, 0.066, 0.625], [9.243, 10.813, 8.907], [8.618, 3.789, 1.191], [0.552, 8.926, 9.386], [5.955, 7.234, 6.698], [10.458, 0.908, 5.882], [10.159, 7.048, 7.775], [1.835, 1.313, 5.62], [8.25, 7.674, 5.208], [6.395, 4.451, 3.882], [3.16, 8.527, 6.946], [6.669, 10.872, 2.251], [9.207, 9.519, 6.606], [0.483, 2.922, 4.059], [1.896, 5.995, 4.045], [10.174, 6.641, 4.206], [9.714, 1.57, 3.012], [6.204, 10.425, 9.811], [1.492, 3.727, 7.758], [7.648, 8.13, 8.331], [6.853, 10.848, 7.185], [8.669, 6.166, 10.733], [5.89, 8.296, 0.798], [9.256, 4.268, 3.782], [3.824, 10.371, 8.901], [4.647, 9.399, 3.195], [10.112, 4.357, 6.523], [4.386, 4.264, 5.523], [1.426, 10.652, 7.623], [4.014, 4.475, 9.444], [0.89, 0.981, 9.637], [7.908, 2.329, 6.683], [7.32, 5.082, 8.628], [3.974, 7.012, 4.834], [9.026, 8.706, 10.671], [4.475, 10.911, 5.826], [7.9, 1.079, 0.442], [10.242, 10.242, 3.793], [3.969, 0.824, 3.128], [1.26, 6.213, 9.331]], "Ta": [[4.968, 9.163, 10.403], [4.746, 5.449, 4.016], [8.638, 3.843, 7.628], [9.229, 7.448, 1.048], [2.521, 7.044, 5.978], [10.113, 3.352, 2.29], [0.157, 5.48, 8.045], [5.952, 0.939, 0.576], [1.926, 10.123, 9.512], [0.495, 0.947, 4.169], [5.36, 0.122, 4.097], [7.818, 4.493, 10.607]], "Ti": [[6.518, 6.755, 8.282], [1.342, 1.48, 0.544]], "Zr": [[8.892, 10.94, 2.05], [4.207, 3.935, 0.519], [1.02, 1.737, 7.501], [3.21, 6.479, 9.524], [2.546, 10.236, 6.001], [9.619, 8.756, 8.797], [2.88, 10.215, 2.284], [8.863, 0.567, 7.068], [3.605, 3.753, 7.607], [0.215, 4.922, 4.599], [6.334, 3.219, 5.566], [8.036, 5.89, 4.193], [9.582, 1.397, 10.181], [7.088, 8.905, 6.353], [5.147, 0.801, 8.224], [6.474, 8.548, 2.707], [10.166, 8.566, 4.946], [1.823, 6.42, 2.011]]}}, "structure_relaxed_by_dft": {"cubic_cell_side_angstrom": 10.995, "positions_angstrom": {"O": [[2.451, 8.226, 2.201], [6.074, 6.84, 3.74], [6.473, 1.592, 4.452], [3.151, 1.776, 7.912], [1.832, 10.368, 4.099], [4.482, 10.566, 0.714], [0.038, 7.206, 1.345], [3.047, 8.492, 10.23], [0.431, 4.734, 2.294], [9.98, 2.109, 8.114], [7.611, 4.753, 6.126], [8.047, 6.546, 2.27], [6.122, 4.756, 0.146], [2.008, 10.641, 0.37], [5.172, 7.384, 9.392], [3.896, 4.898, 2.452], [2.714, 2.605, 0.394], [8.068, 2.865, 9.52], [5.417, 2.454, 1.449], [10.807, 2.608, 0.516], [6.763, 9.683, 4.527], [1.071, 8.412, 5.563], [5.3, 1.806, 9.951], [1.32, 1.03, 2.341], [8.572, 8.926, 2.293], [5.394, 2.693, 7.304], [2.998, 5.76, 0.395], [9.85, 4.537, 9.075], [1.013, 5.829, 6.313], [3.283, 5.933, 7.446], [10.213, 0.085, 0.634], [9.243, 10.808, 8.898], [8.628, 3.792, 1.184], [0.542, 8.903, 9.387], [5.945, 7.224, 6.702], [10.435, 0.918, 5.861], [10.146, 7.032, 7.79], [1.831, 1.295, 5.617], [8.237, 7.663, 5.191], [6.357, 4.446, 3.881], [3.112, 8.526, 6.999], [6.668, 10.87, 2.254], [9.202, 9.503, 6.602], [0.484, 2.929, 4.054], [1.927, 5.971, 4.068], [10.169, 6.625, 4.205], [9.719, 1.571, 3.009], [6.204, 10.419, 9.797], [1.485, 3.73, 7.772], [7.632, 8.122, 8.335], [6.848, 10.834, 7.18], [8.689, 6.183, 10.721], [5.892, 8.299, 0.807], [9.251, 4.268, 3.762], [3.814, 10.378, 8.915], [4.654, 9.397, 3.178], [10.118, 4.335, 6.523], [4.363, 4.263, 5.525], [1.414, 10.65, 7.625], [4.02, 4.486, 9.432], [0.896, 0.981, 9.628], [7.89, 2.324, 6.676], [7.343, 5.082, 8.613], [3.979, 7.048, 4.855], [9.019, 8.729, 10.686], [4.468, 10.879, 5.819], [7.896, 1.069, 0.425], [10.243, 10.252, 3.787], [3.96, 0.825, 3.132], [1.247, 6.19, 9.364]], "Ta": [[4.967, 9.159, 10.397], [4.702, 5.456, 4.019], [8.636, 3.827, 7.623], [9.242, 7.457, 1.055], [2.512, 7.043, 5.985], [10.133, 3.35, 2.284], [0.16, 5.464, 8.06], [5.95, 0.942, 0.574], [1.915, 10.113, 9.506], [0.497, 0.943, 4.156], [5.36, 0.112, 4.084], [7.841, 4.501, 10.596]], "Ti": [[6.508, 6.743, 8.289], [1.358, 1.482, 0.536]], "Zr": [[8.884, 10.943, 2.049], [4.23, 3.938, 0.502], [1.017, 1.741, 7.499], [3.2, 6.488, 9.513], [2.536, 10.225, 5.998], [9.605, 8.751, 8.802], [2.886, 10.195, 2.277], [8.854, 0.565, 7.056], [3.608, 3.757, 7.598], [0.216, 4.914, 4.612], [6.324, 3.215, 5.549], [8.013, 5.871, 4.184], [9.575, 1.402, 10.179], [7.077, 8.892, 6.346], [5.138, 0.806, 8.216], [6.496, 8.522, 2.707], [10.148, 8.559, 4.924], [1.845, 6.39, 2.009]]}}, "run_times": ["melt and quench on the learned potential PET-MAD-S 1.6, 6 runs (98 to 102 atoms): 4,295 to 6,892 s each on 4 vCPUs (AMD EPYC, Intel Xeon).", "r²SCAN+rVV10 relaxation in VASP, 6 runs (98 to 102 atoms): 314 to 1,309 s each on 16 vCPUs (AMD EPYC, Intel Xeon).", "r²SCAN response to a field in VASP, 4 runs (98 to 102 atoms): 1,410 to 4,029 s each on 16 vCPUs (AMD EPYC, Intel Xeon).", "r²SCAN+rVV10 force constants in VASP, 4 runs (98 to 102 atoms): 504 to 865 s each on 16 vCPUs (AMD EPYC, Intel Xeon).", "r²SCAN+rVV10 elastic constants in VASP, 6 runs (98 to 102 atoms): 874 to 1,567 s each on 16 vCPUs (AMD EPYC, Intel Xeon).", "HSE06 levels in VASP, 4 runs (98 to 102 atoms): 197 to 314 s each on 16 vCPUs (AMD EPYC, Intel Xeon).", "r²SCAN optical spectrum in VASP, 4 runs (98 to 102 atoms): 539 to 1,146 s each on 16 vCPUs (AMD EPYC, Intel Xeon)."]}